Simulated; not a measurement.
{"fragment": "CH3C(O)2CHC(CH3)O", "formula": "C5H7O3", "face": "Ru(10-15)", "about": "Part of a network of reactions for the thermal atomic layer deposition of Ru on itself. The slab was cut from the crystal at rev-vdW-DF2's lattice (a = 2.711, c = 4.276 Å), and is 7.2 Å thick, with its lowest 50% of atoms held. It has narrow (0001) terraces, between steps of both close-packed sorts. In rev-vdW-DF2's tests of this slab with Cl, CO and an adatom, a finer k-mesh than the energies' moved an energy of adsorption by up to 0.01 eV (0.6%), a wider cell (where the site was the same) by 0.01 eV (0.6%), and more held layers by 0.13 eV (7.0%), where the percentages are of those energies' mean size.", "method": "Plane-wave PAW DFT. rev-vdW-DF2 made the structures and vibrations, from starts that learned potentials proposed, and r²SCAN+rVV10, optB88-vdW and RPBE are single points on those structures. optB88-vdW is close kin to rev-vdW-DF2, so their agreement shows little, and RPBE has no dispersion, so it binds large fragments too weakly. A star marks what is adsorbed. Each fragment is alone in its cell on a clean face, where a film that grows is crowded and rough. Energies are electronic, with no zero-point energy unless they say so. The slab is Ru80, with its lowest 40 atoms held, in a cell of 1.35 nm² by 25 Å, with a dipole correction. Its k-mesh is 2×2 shifted for structures and 3×3 for energies, which are extrapolated from a Gaussian smearing of 0.2 eV. Each energy had a search for lower electronic states. rev-vdW-DF2's also tested for a magnet, and the other methods have spin only where it found one. Free molecules and solids were relaxed in rev-vdW-DF2 too, in cells and meshes of their own, and each method has one cutoff for them and the slab. Atoms count as bonded within 1.22 times the sum of their covalent radii plus 0.1 Å, and hollows of different stacking aren't told apart. Wavenumbers are with the slab held still, so by the reduced mass the stretch of a bond to one of its atoms is too low, by up to about half where that atom is much the lighter.", "search": "The learned potential PET-MAD relaxed 64 starts, which were made by docking it at random sites. It then tried 32 changes to the lowest. Another learned potential relaxed 96 more starts. DFT relaxed 5 of the proposed structures.", "known_errors": ["Against 9 binding energies of H, O and small molecules on Ru, Rh and Ir, derived from measurements, the mean absolute error was 0.33 eV (29% of the mean size) in rev-vdW-DF2, 0.49 (43%) in r²SCAN+rVV10, 0.33 (29%) in optB88-vdW and 0.29 (25%) in RPBE. In rev-vdW-DF2, all of them were too strong. RPBE's error is mostly that of NH₃ and two alkanes, which it binds too weakly or not at all. In rev-vdW-DF2, 7 differences between them of over 0.2 eV (0.61 on average) were 25% off, and 100% had the right sign. So rev-vdW-DF2 missed our pass mark (0.2 eV and 25%, with differences under 50% off and 85% right in sign). Trends between faces are barely tested. No measured case had a halogen, a precursor or a large ligand, or was on Mo or a compound.", "A random 75 early fragments were searched again, about three times as hard and from another seed. In rev-vdW-DF2 that found a state over 0.1 eV lower (3% of a mean formation energy) in 6 of them, by at most 0.8 eV. The larger ones among them had had about 50 to 65 starts on PET-MAD, where later ones have 112."], "first_starts_that_became_something_else_on_PET-MAD": {"acac* + O*": 18, "CH3C(O)CHOC(CH3)O*": 2, "cyclo[C(CH3)(O)CH(C(CH3)(O))O]*": 2}, "formation_energy_eV": {"reaction": "5 CH4(g) + 3 H2O(g) → CH3C(O)2CHC(CH3)O* + 9.5 H2(g)", "rev-vdW-DF2": 3.04, "r²SCAN+rVV10": 3.25, "optB88-vdW": 2.92, "RPBE": 6.28, "range": "3.36 eV, 87% of their mean size (0.33 eV without RPBE)", "signs": "agree"}, "in_rev-vdW-DF2": {"bonded": "O to 2 Ru (×3); C to 1 Ru", "bonds_to_the_slab_Å": {"O6–Ru(s)": [2.17, 2.31], "C7–Ru(s)": [2.18], "O14–Ru(s)": [2.11, 2.16], "O15–Ru(s)": [2.04, 2.15]}, "own_bonds_Å": {"C1–C5": 1.5, "C5–O6": 1.34, "C5–C7": 1.43, "C7–C9": 1.53, "C9–C10": 1.53, "C9–O14": 1.43, "C9–O15": 1.43}, "bader_charge_e": -1.47, "bader_charges_e": {"C1": 0.01, "C5": 0.55, "O6": -1.05, "C7": -0.14, "C9": 0.93, "C10": 0.03, "O14": -1.0, "O15": -0.98}, "work_function_eV": {"clean": 4.87, "with_it": 4.42}, "d_band_centre_of_the_bonded_atoms_when_clean_eV": -1.42, "largest_move_of_a_slab_atom_Å": 0.09, "wavenumbers_cm-1": "84 118 143 169 209 223 230 251 254 284 321 389 447 460 480 519 566 598 638 741 769 828 860 931 980 995 1041 1072 1146 1185 1252 1340 1345 1370 1407 1416 1427 1432 2908 2924 2940 2986 3015 3030 3045", "poses_and_their_eV_above_it_on_the_structures_mesh": [["O to 2 Ru (×3); C to 1 Ru", 0.0], ["C to 1 Ru (×2); O to 1 Ru (×2); O to 2 Ru", 0.25], ["O to 2 Ru (×2); O to 3 Ru", 0.45], ["C to 1 Ru; O to 1 Ru (×2); C to 2 Ru; O to 2 Ru", 0.54]], "structure_Å": "C1 0.00 0.00 2.44; H2 -0.77 -0.78 2.43; H3 0.18 0.30 3.49; H4 0.94 -0.40 2.04; C5 -0.45 1.23 1.70; O6 -1.76 1.50 1.72; C7 0.46 2.24 1.27; H8 0.11 3.26 1.49; C9 1.99 2.17 1.34; C10 2.57 2.25 2.75; H11 3.67 2.34 2.68; H12 2.33 1.34 3.31; H13 2.18 3.13 3.27; O14 2.51 1.01 0.69; O15 2.38 3.36 0.64; Ru(s) -2.21 0.26 0.00; Ru(s) -2.48 2.91 0.03; Ru(s) -0.20 1.84 -0.77; Ru(s) 2.14 0.71 -1.41; Ru(s) 4.45 0.96 -0.15; Ru(s) 1.86 3.44 -1.44; Ru(s) 4.22 3.68 -0.17"}, "run_times": ["a search for a fragment's poses with the learned potential PET-MAD (95 atoms): 379 s on 16 vCPUs (AMD EPYC).", "relaxations with a learned potential, and not DFT (95 atoms): 19 s on one shared H100.", "rev-vdW-DF2 relaxation of a slab, 6 runs (80 to 95 atoms): 45 to 248 s each on 16 vCPUs (AMD EPYC).", "rev-vdW-DF2 single point on a slab, with a search for lower electronic states, 3 runs (80 to 95 atoms): 31 to 672 s each on 16 vCPUs (AMD EPYC, Intel Xeon).", "r²SCAN+rVV10 single point on a slab, with a search for lower electronic states, 2 runs (80 to 95 atoms): 170 to 275 s each on 16 vCPUs (AMD EPYC).", "optB88-vdW single point on a slab, with a search for lower electronic states, 2 runs (80 to 95 atoms): 45 to 217 s each on 16 vCPUs (AMD EPYC, Intel Xeon).", "RPBE single point on a slab, with a search for lower electronic states, 2 runs (80 to 95 atoms): 39 to 102 s each on 16 vCPUs (AMD EPYC, Intel Xeon).", "rev-vdW-DF2 force constants of an adsorbate by finite differences in the DFT code, 3 runs (95 atoms): 745 to 1,287 s each on 16 vCPUs (AMD EPYC, Intel Xeon)."]}